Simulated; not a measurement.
{"formula": "C32H28CuN4O8", "space_group": "P-1", "property": "band gap", "method": {"name": "HSE06, without phonons or spin–orbit coupling", "program": "dft", "known_error": "In our tests on nine magnetic oxides of copper, HSE06's gap was always wider than the measured one, by 1.4 eV on average."}, "notes": ["The least direct gap is taken within one spin.", "Coordinates of k are in the reciprocal axes of the conventional cell.", "The remaining notes are on the crystal's structure and ground state.", "r²SCAN+rVV10 can choose the wrong magnetic order, or give one to a crystal that really has none."], "caution": "The crystal's structure or ground state is in some doubt; see the notes after the results.", "values": {"band_gap_eV": 2.1, "gap_type": "indirect", "valence_top_at": "zone-boundary point k = (0, 0.5, 0)", "conduction_bottom_at": "zone-boundary point k = (0.5, 0.5, 0.5)", "least_direct_gap_eV": 2.28, "least_direct_gap_at": "zone-boundary point k = (0, 0.5, 0)", "sizes_of_the_largest_moments_within_atomic_spheres_μB": {"Cu": 0.73}}, "structure": {"cell": {"a": 6.333, "b": 8.375, "c": 12.777, "alpha": 86.66, "beta": 89.1, "gamma": 84.16}, "sites": [["N", "2i", 0.1557, 0.9052, 0.1301], ["N", "2i", 0.2413, 0.9076, 0.912], ["H", "2i", -0.0231, 0.4593, 0.877], ["H", "2i", 0.0699, 0.3838, 0.2957], ["H", "2i", 0.0747, 0.427, 0.689], ["H", "2i", 0.1012, 0.6397, 0.876], ["H", "2i", 0.1239, 0.1891, 0.4317], ["H", "2i", 0.208, 0.4564, 0.4941], ["H", "2i", 0.2077, 0.6052, 0.6862], ["H", "2i", 0.2226, 0.8277, 0.3876], ["H", "2i", 0.2902, 0.2935, 0.1389], ["H", "2i", 0.383, 0.1047, 0.468], ["H", "2i", 0.395, 0.3902, 0.3979], ["H", "2i", 0.4637, 0.3669, 0.5315], ["H", "2i", 0.4488, 0.2892, 0.7292], ["H", "2i", 0.497, 0.1686, 0.3105], ["Cu", "1a", 0, 0, 0], ["C", "2i", 0.0837, 0.9138, 0.2312], ["C", "2i", 0.0794, 0.5435, 0.7227], ["C", "2i", 0.1093, 0.007, 0.7381], ["C", "2i", 0.1012, 0.5248, 0.8402], ["C", "2i", 0.171, 0.0185, 0.6247], ["C", "2i", 0.2385, 0.8344, 0.3032], ["C", "2i", 0.2565, 0.1988, 0.4836], ["C", "2i", 0.257, 0.9211, 0.8049], ["C", "2i", 0.3061, 0.3098, 0.9337], ["C", "2i", 0.3345, 0.3629, 0.4767], ["C", "2i", 0.3503, 0.8177, 0.136], ["C", "2i", 0.4048, 0.7758, 0.2441], ["C", "2i", 0.4255, 0.8207, 0.9453], ["C", "2i", 0.4426, 0.2242, 0.1433], ["C", "2i", 0.4534, 0.8391, 0.77], ["C", "2i", 0.4788, 0.778, 0.0496], ["O", "2i", 0.1479, 0.2712, 0.9797], ["O", "2i", 0.1822, 0.1712, 0.5907], ["O", "2i", 0.2138, 0.9048, 0.5707], ["O", "2i", 0.3058, 0.4359, 0.865]], "relaxed_in": "r²SCAN+rVV10", "starting_structure": "a measured one from the Crystallography Open Database"}, "ground_state": {"method": "r²SCAN+rVV10", "program": "dft", "energy_above_hull_meV_per_atom": 224, "band_gap_eV": 1.71, "magnetic_order": "ferromagnetic", "kind_of_order_is_decided_in_this_method": false}, "notes_on_the_results": {"notes": ["Both edges belong to the majority spin.", "The remaining notes are on the crystal's structure and ground state.", "Its volume ends 5% smaller than in the measured structure from which it began. The calculation leaves out thermal and zero-point expansion.", "The magnetic order is undecided, since the lowest states are too close to rank with confidence."]}, "run_times": {"this_property": ["HSE06 single point with band energies, 2 runs (73 atoms, 16 k-points, bands at 4 k-points, spin-polarised): 1.8 to 3.6 min each on 32 vCPUs (Intel Xeon).", "PBEsol+U single point, 2 runs (73 atoms, 4 k-points, spin-polarised): 17 to 19 s each on 4 vCPUs (AMD EPYC).", "PBEsol+U search for the lowest filling of the orbitals (73 atoms, 4 k-points, spin-polarised, light settings): 24 s on 4 vCPUs (AMD EPYC).", "Together these used 2.9 vCPU-hours."]}}